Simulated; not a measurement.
{"formula": "CsRb2H3", "space_group": "P-3m1", "property": "orbital make-up of the electronic states", "method": {"name": "r²SCAN+rVV10, with Löwdin's projections of the states", "program": "our DFT code", "known_error": "In our tests on 61 crystals, our DFT code and VASP agreed within 0.05 eV on a centre and 1 point on a share nine times in ten, but another choice of orbitals often changes a share by 10 to 60% of itself, and typically moves a centre by 0.1 eV, or by 0.3 for an early metal's d and 0.7 for a metal's p."}, "notes": ["Our DFT code projects the states on free atoms' orbitals, made orthogonal by Löwdin's method, and our own script averages over energy, so counts and shares are approximate.", "A shell's centre is the mean energy of the middle 80% of its filled states, over all its element's atoms, and its marks are the means around their 10% and 90% points. Its count includes its share of the bonds, so a formally empty shell has one too.", "Energies are from the valence-band top, and states are counted down to −12 eV, or −17 for Cs 5p and Rb 4p. A shell may have gaps between its marks, so its centre is a mean and needn't be a level. Weight in a distant band can pull a mark far out, and the centre too.", "The shares of the highest filled and the lowest empty state are means over any states that are degenerate with them. Those within 0.3 eV can differ, since a flatter band nearby can outweigh that state.", "The empty d shell of Cs isn't projected on, so the other atoms' shares take in part of that weight.", "These states are calculated without spin–orbit coupling, which would split Cs 5p and Rb 4p.", "The remaining notes are on the crystal's structure and ground state.", "The gap in r²SCAN+rVV10 is typically 20 to 30% too narrow, by our tests."], "caution": "Some of these results are doubtful; see the notes after them.", "values": {"filled_shells": {"Cs 5p": {"electrons_per_atom": 6.0, "centre_eV": -8.38, "lower_mark_eV": -8.8, "upper_mark_eV": -8.1}, "Rb 4p": {"electrons_per_atom": 6.0, "centre_eV": -10.62, "lower_mark_eV": -10.8, "upper_mark_eV": -10.5}, "H 1s": {"electrons_per_atom": 1.6, "centre_eV": -0.59, "lower_mark_eV": -1.1, "upper_mark_eV": -0.3}}, "shares_within_0.3_eV_of_the_valence_band_top_percent": {"H 1s": 89, "the rest": 11}, "shares_within_0.3_eV_of_the_conduction_band_bottom_percent": {"H 1s": 2, "the rest": 98}, "shares_of_the_highest_filled_state_percent": {"H 1s": 94, "the rest": 6}, "shares_of_the_lowest_empty_state_percent": {"the rest": 100}}, "structure": {"cell": {"a": 4.274, "c": 10.552}, "sites": [["Cs", "1a", 0, 0, 0], ["Rb", "2d", "1/3", "2/3", 0.3394], ["H", "1b", 0, 0, 0.5], ["H", "2d", "1/3", "2/3", 0.8196]], "relaxed_in": "r²SCAN+rVV10", "starting_structure": "a calculated one from the Open Quantum Materials Database"}, "ground_state": {"method": "r²SCAN+rVV10", "program": "our DFT code", "energy_above_hull_meV_per_atom": 5, "magnetic_order": "none"}, "notes_on_the_results": {"notes": ["The highest energy at which Cs 5p holds most of the states is −7.98 eV, and the next band begins 6.10 eV above that. The highest energy at which Rb 4p holds most of the states is −10.38 eV, and the next band begins 1.45 eV above that.", "The rest of the states lies in shells that aren't named, such as most elements' outer s, or in no orbital, as between the atoms. At the conduction-band bottom it is so large that the named shells are a poor description. Most metals' empty p shells aren't projected on, so their neighbours' counts and shares take in part of that weight."]}, "run_times": {"this_property": ["Our DFT code, r²SCAN+rVV10 single point with density of states (6 atoms, 147 k-points, 1,350-point k-mesh for the density of states): 6 s on 16 vCPUs (Intel Xeon)."]}}